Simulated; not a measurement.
{"formula": "CaZnOS", "space_group": "Pca2_1", "property": "band gap", "method": {"name": "HSE06, without phonons or spin–orbit coupling, but for the values that name the coupling", "program": "dft", "known_error": "In our tests on 150 semiconductors to which it gave 1 to 4 eV, HSE06 missed the measured gap by 0.3 eV on average, and was up to about 1 eV too narrow in ionic ones."}, "values": {"band_gap_eV": 3.69, "gap_type": "direct", "valence_top_at": "Γ", "conduction_bottom_at": "Γ", "least_direct_gap_eV": 3.69, "band_gap_with_spin_orbit_eV": 3.68}, "measured": ["Measured on CaZnSO (P63mc): band gap 3.7 eV (experimental value quoted from Sambrook et al. 2007).", "Measured on CaZnSO (P63mc): band gap 4.27 eV (powder, diffuse reflectance).", "Measured on ZnCaOS (hexagonal, P63mc): band gap 3.7 eV."], "structure": {"cell": {"a": 5.793, "b": 8.725, "c": 5.595}, "sites": [["Ca", "4a", 0.0007, 0.171, 0], ["Zn", "4a", 0.098, 0.5785, 0.0876], ["O", "4a", 0.0905, 0.5784, 0.4432], ["S", "4a", 0.007, 0.1616, 0.4994]], "relaxed_in": "r²SCAN", "starting_structure": "a calculated one from the Open Quantum Materials Database"}, "ground_state": {"method": "r²SCAN", "program": "dft", "energy_above_hull_meV_per_atom": 53, "band_gap_eV": 2.85, "magnetic_order": "none"}, "notes_on_the_results": {"notes": ["The gap with spin–orbit coupling is HSE06's, less the 0.01 eV that the coupling takes from the gap in r²SCAN on this structure.", "The remaining notes are on the crystal's structure and ground state.", "Another structure of this formula, one from the Materials Project in space group P6_3mc, lies 48 meV per atom below the crystal."]}, "run_times": {"this_property": ["HSE06 single point (16 atoms, 32 k-points): 23 s on 16 vCPUs (Intel Xeon).", "r²SCAN+SOC single point with band energies (16 atoms, 36 k-points, with a search for the band edges over many further k-points): 44 s on 16 vCPUs (AMD EPYC).", "Together these used 18 vCPU-minutes.", "Of these, the runs added for a study of the band edges with spin–orbit coupling (methods run: r²SCAN+SOC) used 12 vCPU-minutes.", "A calculation may also rest on runs that weren't added for it."]}}